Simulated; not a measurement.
{"formula": "BaGe4O9", "space_group": "P321", "property": "point defect", "of": {"defect": "C on O's site", "site": ["O", "6g", 0.2501, 0.5137, 0.3256]}, "method": {"name": "r²SCAN supercell at one k-point, searched from several starting structures in PBEsol, corrected for its size, and set against HSE06's band edges", "program": "VASP 6.6.1, with our DFT code for the band edges and the permittivity, and pydefect 0.10.1 for the correction", "known_error": "Twenty-four acceptors' levels were 0.26 eV from measured ones on average, and mostly too deep; formation energies were 0.5 eV off for Schottky and Frenkel pairs, nearly all in halides, and a like calculation of neutral oxygen vacancies was 0.8 eV off."}, "notes": ["The remaining notes are on the crystal's structure and ground state.", "The gap in r²SCAN is typically 20 to 30% too narrow, by our tests."], "caution": "Some of these results are doubtful; see the notes after them.", "values": {"stable_charges": null, "transition_levels": null, "formation_energy_with_fermi_level_at_valence_band_top_eV": null, "formation_energy_with_fermi_level_in_mid_gap_eV": null}, "structure": {"cell": {"a": 11.649, "c": 4.755}, "sites": [["Ba", "3e", 0.332, 0, 0], ["Ge", "1a", 0, 0, 0], ["Ge", "2d", "1/3", "2/3", 0.1011], ["Ge", "3f", 0.821, 0, 0.5], ["Ge", "6g", 0.1498, 0.6625, 0.5916], ["O", "3f", 0.5179, 0, 0.5], ["O", "6g", 0.0636, 0.1519, 0.2352], ["O", "6g", 0.1115, 0.7868, 0.6916], ["O", "6g", 0.182, 0.5885, 0.8753], ["O", "6g", 0.2501, 0.5137, 0.3256]], "relaxed_in": "r²SCAN", "starting_structure": "a calculated one from the Materials Project"}, "ground_state": {"method": "r²SCAN", "program": "our DFT code", "energy_above_hull_meV_per_atom": 0, "magnetic_order": "none"}, "notes_on_the_results": {"notes": ["Charges from +4 to −2 were calculated, in a supercell of 84 atoms whose images lie 9.5 Å apart. There, at one mean-value k-point, away from Γ, VASP relaxed 23 defect structures with PBEsol, and then, with r²SCAN, the best at each charge that the defect held. A relaxation stops, often at its first step in the second functional, once it is predicted to gain under 4 meV more in the first or 8 meV in the second, and that gain is counted. One that runs out of steps may have up to 50 meV left. The size correction (after Kumagai and Oba) uses a static permittivity of 9.8 to 12.0 by axis. Of three sites it is on the one that is lowest at a charge of −2, by 0.22 and 0.42 eV in PBEsol. Its other charges were started only there, and on another site its levels may differ. Of the nine sites that O has, only three were calculated.", "The band edges are HSE06's, by our DFT code, 5.2 eV apart. Aligned by the mean electrostatic potential, HSE06's valence-band top lies 0.82 eV below r²SCAN's, and its conduction-band bottom 0.34 eV above r²SCAN's, whose gap is 4.04 eV with the supercell's settings. Unless it is said below, a deep level stays put while those edges move, so its depth changes by that edge's shift.", "The defect's levels aren't settled, since at a charge of 0 the whole cell rearranged. Started from the same rearrangement, the perfect supercell gains nothing that matters in PBEsol, so the rearrangement is the defect's own, and reaches too far for this cell.", "The study goes on without counting those runs of the defect, so none of the numbers below is settled. As the Fermi level rises through the gap, the defect's charge goes from +4 to +2, then +1, then −1, then −2. (+4/+2) lies 2.27 eV above the valence-band top and 2.93 eV below the conduction-band bottom. It takes more than one electron at once (negative U), and there the charge +3 lies 0.11 eV higher. (+2/+1) lies 2.94 eV above the valence-band top and 2.26 eV below the conduction-band bottom. (+1/−1) lies 3.23 eV above the valence-band top and 1.96 eV below the conduction-band bottom. It takes more than one electron at once (negative U), and there the charge 0 lies 0.42 eV higher. (−1/−2) lies 4.13 eV above the valence-band top and 1.07 eV below the conduction-band bottom.", "At a charge of −2, it has 3 Ge at 1.84 to 2.00 Å, where O had 2 Ge at 1.74 to 1.88 Å, and lies 0.4 Å off the site. At a charge of −1, with one unpaired electron and 69% of the atoms' spin on one C, it has 3 Ge at 1.87 to 2.04 Å, where O had 2 Ge at 1.74 to 1.88 Å, and lies 0.5 Å off the site. At a charge of +1, with one unpaired electron and 79% of the atoms' spin on one C and one O, it has 1 O at 1.34 Å and 1 Ge at 1.90 Å, where O had 2 Ge at 1.74 to 1.88 Å (of which 1 Ge is now 1.97 Å away), and lies 1.0 Å off the site, and 2 O atoms have moved 0.7 to 1.0 Å off their sites. At a charge of +2, it has 2 O at 1.39 to 1.45 Å and 2 Ge at 1.93 to 1.97 Å, where O had 2 Ge at 1.74 to 1.88 Å, and lies 1.5 Å off the site, and one O atom has moved 1.4 Å off its site. At a charge of +4, it has 2 O at 1.24 to 1.31 Å and 1 Ge at 1.92 Å, where O had 2 Ge at 1.74 to 1.88 Å (of which 1 Ge is now 2.91 Å away), and lies 1.0 Å off the site, and one O atom has moved 2.6 Å towards the defect's site.", "Formation energy, not settled: 3.63 eV with the Fermi level in mid-gap (−6.11 eV at the valence-band top and 1.58 eV at the conduction-band bottom), under the conditions of growth that favour the defect most, with chemical potentials, counted from the elements at 0 K, of 0.00 eV for C and −2.81 eV for O, in equilibrium with elemental C, elemental Ge and solid BaGeO₃ from OQMD. Where the energy is below zero, the defect would form until it had moved the Fermi level.", "At a charge of −1 the defect can capture a hole from the valence-band top, which frees 2.82 eV. Its luminescence isn't settled, since its levels aren't, so these numbers are only for information. The atoms then move, by 9.0 amu^½ Å in mass-weighted distance, and give 1.52 eV to phonons, so the emission peaks at 1.30 eV. Of that relaxation, 0.39 eV is the correction for the cell's size, mostly for the ions' polarisation beyond it. The motion and its forces are only those within the cell. By the forces that set off that motion, the phonons' mean energy is 43 meV, and so the Huang–Rhys factor is 35. That makes the band 0.60 eV wide at half its height in the cold, and 0.73 eV at 300 K. The two states' parabolas cross 0.28 eV up, which is the classical barrier to capture without light. Any error in HSE06's gap passes into these energies. This capture is at the level (0/−1), 2.82 eV above the valence-band top and 2.38 eV below the conduction-band bottom. That isn't among the levels above, since the state at a charge of 0 misses being stable by 0.42 eV where it comes nearest. In that state, it has 1 O at 1.54 Å and 1 Ge at 1.92 Å, where O had 2 Ge at 1.74 to 1.88 Å (of which 1 Ge is now 1.94 Å away), and lies 0.8 Å off the site, and one O atom has moved 0.8 Å off its site.", "At a charge of +4 and 0 at least one starting structure didn't settle, or rearranged the whole cell, and is left out.", "These further numbers aren't settled. Another state at a charge of 0 isn't counted, since the whole cell rearranged. If it is counted, then by r²SCAN's own states, at +4, +3, +2, +1, 0, −1 and −2, the uncounted state at a charge of 0 misses being stable by 0.16 eV.", "No charge more positive than +4 was calculated, though it may reach one, so a level may be missing, and the formation energy too high. Only the nearest neighbours are listed, so longer bonds may be left out.", "The remaining notes are on the crystal's structure and ground state.", "The crystal's relaxation began in space group P3 with 42 atoms in the primitive cell, and ended within 0.03 Å of the higher symmetry of space group P321."]}, "run_times": {"this_property": ["Our DFT code, r²SCAN single point (42 atoms, 20 k-points): 30 s on 4 vCPUs (AMD EPYC).", "Our DFT code, r²SCAN single point (42 atoms, 81 k-points): 27 s on 16 vCPUs (AMD EPYC).", "Our DFT code, HSE06 single point with band energies (42 atoms, 16 k-points, bands at 2 k-points): 5.9 min on 16 vCPUs (AMD EPYC).", "Our DFT code, r²SCAN single point with band energies (42 atoms, 45 k-points, bands at 4 k-points): 21 s on 16 vCPUs (AMD EPYC).", "Our DFT code, r²SCAN DFPT Γ-point phonons, permittivity and Born charges with their ground state (42 atoms, 20 k-points, further k-points of its own for the field's response): 5.1 min on 16 vCPUs (AMD EPYC).", "pydefect, finite-size charge corrections, 28 runs: 2 to 3 s each on 4 vCPUs (AMD EPYC), summing to 65 s.", "Its runs, timed or not, include those on the perfect crystal, and any on an element, but not those behind its hull of competing phases."]}}